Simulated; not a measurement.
{"formula": "As2O3", "space_group": "P2_1/c", "property": "effective masses", "method": {"name": "r²SCAN+rVV10 without spin–orbit coupling or phonons, as the bare bands' conductivity masses, averaged over each edge's carriers at 300 K", "program": "The DFT code and BoltzTraP2 26.3.1", "known_error": "In our tests against HSE06 with spin–orbit coupling, r²SCAN's mean masses were 8% off for the electrons of 12 semiconductors and 13% off for the holes of nine, which were mostly too light."}, "notes": ["The layers lie in the ab plane.", "A carrier's mass is the harmonic mean over directions.", "The distance to the next band is the least at one k-point, among the states within 0.1 eV of the edge.", "Coordinates of k are in the reciprocal axes of the conventional cell.", "The remaining notes are on the crystal's structure and ground state.", "A real form can lie above another if it is made at high pressure or temperature. DFT can also misrank two forms, as r²SCAN puts rutile above anatase, and hcp Co above bcc.", "The gap in r²SCAN+rVV10 is typically 20 to 30% too narrow, by our tests."], "caution": "The crystal's structure or ground state is in some doubt; see the notes after the results.", "structure": {"cell": {"a": 8.027, "b": 4.553, "c": 10.67, "beta": 124.91}, "sites": [["As", "4e", 0.0542, 0.2282, 0.3755], ["As", "4e", 0.4208, 0.673, 0.3057], ["O", "4e", 0.0958, 0.611, 0.8145], ["O", "4e", 0.1675, 0.6377, 0.1314], ["O", "4e", 0.4606, 0.0525, 0.2865]], "relaxed_in": "r²SCAN+rVV10", "starting_structure": "a measured one from the Crystallography Open Database"}, "values": {"electron_mass_mₑ": 1.0, "electron_masses_by_direction_mₑ": {"at 10° from a": 0.62, "along b": 1.1, "at 10° from the normal to the ab plane": 2.4}, "electron_mass_within_layers_mₑ": 0.82, "electron_density_of_states_mass_mₑ": 1.8, "effective_density_of_conduction_states_at_300_K_per_cm3": 6e+19, "conduction_bottom_at": "near k = (0.5, 0.33, 0)", "distance_to_the_next_conduction_band_eV": 0.24, "hole_mass_mₑ": 1.7, "hole_masses_by_direction_mₑ": {"along b": 1.3, "at 12° from a": 1.9, "at 12° from the normal to the ab plane": 2.3}, "hole_mass_within_layers_mₑ": 1.6, "hole_density_of_states_mass_mₑ": 1.7, "effective_density_of_valence_states_at_300_K_per_cm3": 5.7e+19, "valence_top_at": "Γ", "distance_to_the_next_valence_band_eV": 0.26}, "ground_state": {"method": "r²SCAN+rVV10", "program": "dft", "energy_above_hull_meV_per_atom": 7, "magnetic_order": "none"}, "notes_on_the_results": {"notes": ["The remaining notes are on the crystal's structure and ground state.", "The crystal lies 7 meV per atom above another structure of this formula, a measured one (COD 9009693) in space group P2_1/c too but with its atoms arranged differently."]}, "run_times": {"this_property": ["r²SCAN+rVV10 single point with band energies, 5 runs (20 atoms, 32 k-points): from 10 s (bands at 56 k-points) to 25 s (bands at 289 k-points) on 16 vCPUs (AMD EPYC), summing to 1.7 min.", "r²SCAN+rVV10 single point with band energies, 2 runs (20 atoms, 32 k-points): 10 s (bands at 1 k-point) and 11 s (bands at 5 k-points) on 4 vCPUs (AMD EPYC).", "BoltzTraP2, band interpolation and Boltzmann transport (20 atoms, 4 bands, 574 irreducible k-points): 31 s on 4 vCPUs (AMD EPYC).", "Together these used 30 vCPU-minutes."]}}